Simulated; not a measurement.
{"formula": "BiCuF5", "space_group": "C2/c", "property": "electronic permittivity and Born charges", "method": {"name": "HSE06 perturbation theory, with the ions held, on the structure from r²SCAN, in its magnetic order", "program": "dft", "known_error": "In our tests of HSE06 on 15 magnetic insulators, beside four in which it gave no value or didn't finish, the electronic permittivity was typically 6% from the measured one, and no crystal's mean error was much over 10%, except in two compounds of Eu, whose values were 20 and 51% too high."}, "notes": ["The indices and the reflectance, at normal incidence, hold well below the gap and above the vibrations, and the polarisability is by Clausius and Mossotti's relation. A single permittivity is a mean over directions, and the single index and the reflectance follow from the mean electronic permittivity. The principal indices are listed lowest first, and the birefringence is their spread.", "Tensors have x along a and y in the plane of a and b, and a Born tensor is that of the atom at its site's listed position, with a row for each direction of the field. An element's sites are numbered in the structure's order.", "The values leave out spin–orbit coupling.", "The remaining notes are on the crystal's structure and ground state.", "r²SCAN can choose the wrong magnetic order, or give one to a crystal that really has none."], "caution": "Some of these results are doubtful; see the notes after them.", "values": {"electronic_permittivity": 2.62, "refractive_index": 1.62, "principal_refractive_indices": [1.557, 1.636, 1.661], "birefringence": 0.104, "reflectance_below_the_gap": 0.056, "electronic_polarisability_Å3_per_formula_unit": 9.05, "electronic_permittivity_tensor": [[2.74, 0, 0.03], [0, 2.42, 0], [0.03, 0, 2.69]], "born_charges_e": [{"site": "Bi", "mean": 4.25, "tensor": [[4.37, 0, -0.25], [0, 3.64, 0], [-0.23, 0, 4.73]]}, {"site": "Cu", "mean": 2.43, "tensor": [[2.71, -0.2, 0.24], [-0.25, 2.21, 0.34], [0.21, 0.21, 2.37]]}, {"site": "F1", "mean": -1.23, "tensor": [[-0.73, 0, 0.38], [0, -1.55, 0], [0.39, 0, -1.41]]}, {"site": "F2", "mean": -1.42, "tensor": [[-0.77, -0.21, 0.66], [-0.13, -1.57, 0.33], [0.65, 0.46, -1.91]]}, {"site": "F3", "mean": -1.31, "tensor": [[-2.4, -0.24, -0.84], [-0.13, -0.58, -0.02], [-0.83, -0.08, -0.94]]}]}, "structure": {"cell": {"a": 8.967, "b": 7.137, "c": 7.422, "beta": 114.39}, "sites": [["Bi", "4e", 0, 0.4433, 0.25], ["Cu", "4a", 0, 0, 0], ["F", "4e", 0, 0.0879, 0.25], ["F", "8f", 0.0063, 0.321, 0.949], ["F", "8f", 0.2289, 0.0183, 0.6192]], "relaxed_in": "r²SCAN", "starting_structure": "a calculated one from the Alexandria database"}, "ground_state": {"method": "r²SCAN", "program": "dft", "energy_above_hull_meV_per_atom": 55, "magnetic_order": "antiferromagnetic"}, "notes_on_the_results": {"notes": ["Where the gap without exact exchange is narrow or closed, as it is here, HSE06's electronic permittivity can be far off. In our test on PbS, as HSE06 relaxed it, it was 24% too low.", "The structure's stability wasn't tested in HSE06. In r²SCAN a vibration at Γ is imaginary, at 29i cm⁻¹.", "The remaining notes are on the crystal's structure and ground state.", "Without a U, the gap in r²SCAN of a compound with moments on an open d shell can be several times too narrow."]}, "run_times": {"this_property": ["HSE06 single point (28 atoms, 3×3×3 k-mesh, spin-polarised): 65 s on 16 vCPUs (AMD EPYC).", "HSE06 DFPT permittivity and Born charges with their ground state (28 atoms, 3×3×3 k-mesh, further k-points of its own for the field's response, spin-polarised): 11 min on 32 vCPUs (AMD EPYC).", "Together these used 5.9 vCPU-hours."]}}